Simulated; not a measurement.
{"formula": "Sc5Ga3", "space_group": "P6_3/mcm", "property": "orbital make-up of the electronic states", "method": {"name": "r²SCAN, with Löwdin's projections of the states", "program": "our DFT code", "known_error": "In our tests on 61 crystals, our DFT code and VASP agreed within 0.05 eV on a centre and 1 point on a share nine times in ten, but another choice of orbitals often changes a share by 10 to 60% of itself, and typically moves a centre by 0.1 eV, or by 0.3 for an early metal's d and 0.7 for a metal's p."}, "notes": ["Our DFT code projects the states on free atoms' orbitals, made orthogonal by Löwdin's method, and our own script averages over energy, so counts and shares are approximate.", "A shell's centre is the mean energy of the middle 80% of its filled states, over all its element's atoms, and its marks are the means around their 10% and 90% points. Its count includes its share of the bonds, so a formally empty shell has one too.", "Energies are from the Fermi level, and states are counted down to −17 eV. A shell may have gaps between its marks, so its centre is a mean and needn't be a level. Weight in a distant band can pull a mark far out, and the centre too.", "Densities of states are of both spins, and are converged to about 5%, except beside narrow peaks and in dips. Those at the Fermi level are averaged over about 0.1 eV, so beside a steep edge they take in its tail.", "The rest of the states lies in shells that aren't named, such as most elements' outer s, or in no orbital, as between the atoms. Most metals' empty p shells aren't projected on, so their neighbours' counts and shares take in part of that weight.", "The d shell of Sc is wide enough to take in part of the neighbours' states, so its weight in the filled states and at the Fermi level can be too high.", "The remaining notes are on the crystal's structure and ground state.", "A real form can lie above another if it is made at high pressure or temperature. DFT can also misrank two forms, as r²SCAN puts rutile above anatase, and hcp Co above bcc."], "caution": "The crystal's structure or ground state is in some doubt; see the notes after the results.", "structure": {"cell": {"a": 8.079, "c": 5.944}, "sites": [["Sc", "4d", "1/3", "2/3", 0], ["Sc", "6g", 0.2449, 0, 0.25], ["Ga", "6g", 0.6028, 0, 0.25]], "relaxed_in": "r²SCAN", "starting_structure": "a calculated one from the Materials Project"}, "values": {"filled_shells": {"Sc 3d": {"electrons_per_atom": 1.7, "centre_eV": -1.08, "lower_mark_eV": -4.3, "upper_mark_eV": -0.1}, "Ga 4s": {"electrons_per_atom": 1.3, "centre_eV": -6.04, "lower_mark_eV": -7.3, "upper_mark_eV": -3.5}, "Ga 4p": {"electrons_per_atom": 2.8, "centre_eV": -1.5, "lower_mark_eV": -3.8, "upper_mark_eV": -0.3}}, "states_at_the_fermi_level_per_eV_per_atom": 1.06, "mean_states_per_eV_per_atom_in_ranges_from_the_fermi_level": {"−1.5 to 0 eV": 0.97, "−0.3 to 0 eV": 1.35, "0 to 0.3 eV": 0.74, "0 to 1.5 eV": 0.82}, "shares_at_the_fermi_level_percent": {"Sc 3d": 71, "Ga 4p": 23, "the rest": 5}, "states_at_the_fermi_level_per_eV_per_atom_of_its_element": {"Sc 3d": 1.21, "Ga 4s": 0.011, "Ga 4p": 0.65}}, "ground_state": {"method": "r²SCAN", "program": "our DFT code", "energy_above_hull_meV_per_atom": 19, "magnetic_order": "none"}, "notes_on_the_results": {"notes": ["Within 1.5 eV of the Fermi level the density of states, per eV and atom and averaged over about 0.1 eV, is highest (1.40) at −0.15 eV. It stays above half of that from −1.13 to +0.18 eV. Within 1.5 eV of the Fermi level it is lowest (0.46) at the lower end of that range.", "The remaining notes are on the crystal's structure and ground state.", "Another structure of this formula, one from the Materials Project in space group C2/m, lies 10 meV per atom below the crystal."]}, "run_times": {"this_property": ["Our DFT code, r²SCAN single point with density of states (16 atoms, 150 k-points, 1,100-point k-mesh for the density of states): 22 s on 16 vCPUs (AMD EPYC)."]}}